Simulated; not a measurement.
{"formula": "Ca5V3O13", "space_group": "P6_3/m", "property": "effective masses", "method": {"name": "r²SCAN without spin–orbit coupling or phonons, as the bare bands' conductivity masses, averaged over each edge's carriers at 300 K", "program": "The DFT code and BoltzTraP2 26.3.1", "known_error": "We have no test on magnets or on bands as narrow as its electrons' and holes', whose masses depend strongly on the functional, and whose real carriers often hop as small polarons."}, "notes": ["A carrier's mass is the harmonic mean over directions.", "The distance to the next band is the least at one k-point, among the states within 0.1 eV of the edge.", "The moments are held in their order, which a real crystal may have lost at 300 K. Another order, even of nearly the same energy, can halve or double a heavy mass.", "Values are capped at 50 mₑ. A heavier mass is only rough, and the interpolation's noise can make it far too light.", "The remaining notes are on the crystal's structure and ground state.", "Where the moments lie on non-metals, the gap in r²SCAN can be far narrower than a hybrid functional's.", "r²SCAN can choose the wrong magnetic order, or give one to a crystal that really has none."], "caution": "Some of these results are doubtful; see the notes after them.", "values": {"electron_mass_mₑ": 13, "electron_masses_by_direction_mₑ": {"in the ab plane": "over 50", "along c": 4.3}, "electron_density_of_states_mass_mₑ": 9.5, "effective_density_of_conduction_states_at_300_K_per_cm3": 7.3e+20, "conduction_bottom_at": "A", "distance_to_the_next_conduction_band_of_its_spin_eV": 2.3, "hole_mass_mₑ": 10, "hole_masses_by_direction_mₑ": {"in the ab plane": 12, "along c": 7.8}, "hole_density_of_states_mass_mₑ": 13, "effective_density_of_valence_states_at_300_K_per_cm3": 1.2e+21, "valence_top_at": "H", "distance_to_the_next_valence_band_of_its_spin_eV": 0.0}, "structure": {"cell": {"a": 9.858, "c": 6.892}, "sites": [["Ca", "4f", "1/3", "2/3", 0.0026], ["Ca", "6h", 0.2527, 0.0123, 0.25], ["V", "6h", 0.4032, 0.3728, 0.25], ["O", "2a", 0, 0, 0.25], ["O", "6h", 0.1655, 0.6657, 0.25], ["O", "6h", 0.5312, 0.1365, 0.25], ["O", "12i", 0.0885, 0.3392, 0.5548]], "relaxed_in": "r²SCAN", "starting_structure": "a calculated one from the Alexandria database"}, "ground_state": {"method": "r²SCAN", "program": "dft", "energy_above_hull_meV_per_atom": 9, "magnetic_order": "antiferromagnetic"}, "notes_on_the_results": {"notes": ["Electrons, whose edge lies at A: 290 mₑ in the ab plane and 4.29 along c, with a harmonic mean of 12.5. Their density-of-states mass, with all bands and valleys, is 9.47 mₑ. At the edge's own wavevector, the next band of its spin lies 2.41 eV higher. Among the states within 0.1 eV of the edge, that vertical distance falls to about 2.30 eV.", "The gap of these bands, 1.90 eV, is well under HSE06's, 3.42, so their edges may be other states than the real ones, or have other shapes."]}, "run_times": {"this_property": ["r²SCAN single point with band energies, 6 runs (42 atoms, 96 k-points, spin-polarised): from 66 s (bands at 20 k-points) to 4.4 min (bands at 160 k-points) on 16 vCPUs (AMD EPYC), summing to 21 min.", "BoltzTraP2, band interpolation and Boltzmann transport (42 atoms, 26 bands, 103 irreducible k-points): 7 s on 4 vCPUs (Intel Xeon).", "Together these used 5.7 vCPU-hours."]}}